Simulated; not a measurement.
{"formula": "Na3Li(NO3)4", "space_group": "R32", "property": "Bader charges", "method": {"name": "r²SCAN, with Bader's analysis of the density", "program": "our DFT code", "known_error": "In our tests on over 100 crystals, our DFT code's and VASP's mean charges of an element differed by 0.01 e in the median, and by about 0.3 e at most, in perchlorates, where our DFT code's match a calculation with all the electrons."}, "notes": ["A Bader charge is not an oxidation state: in a salt it's usually smaller, and in an alloy it also counts how the atoms share the space.", "Our own script averages the atoms' charges, and gives any maximum of the density on a bond between two like atoms of a non-metal or metalloid to those atoms.", "The remaining notes are on the crystal's structure and ground state.", "The gap in r²SCAN is typically 20 to 30% too narrow, by our tests."], "structure": {"cell": {"a": 10.077, "c": 8.317}, "sites": [["Na", "9d", 0.5102, 0, 0], ["Li", "3a", 0, 0, 0], ["N", "3b", 0, 0, 0.5], ["N", "9e", 0.4879, 0, 0.5], ["O", "9e", 0.6112, 0, 0.5], ["O", "9e", 0.8761, 0, 0.5], ["O", "18f", 0.0301, 0.2085, 0.836]], "relaxed_in": "r²SCAN", "starting_structure": "a calculated one from the Alexandria database"}, "values": {"mean_charges_e": {"Na": 0.9, "Li": 0.94, "N": 0.9, "O": -0.61}, "mean_basin_volumes_Å3": {"Na": 8.4, "Li": 4.3, "N": 5.9, "O": 15.9}}, "ground_state": {"method": "r²SCAN", "program": "our DFT code", "energy_above_hull_meV_per_atom": 36, "magnetic_order": "none"}, "run_times": {"this_property": ["Our DFT code, r²SCAN single point with Bader charges (20 atoms, 160 k-points): 35 s on 4 vCPUs (Intel Xeon)."]}}